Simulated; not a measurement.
{"formula": "C22H32CdN12O10", "space_group": "P-1", "property": "band gap", "method": {"name": "HSE06, without phonons or spin–orbit coupling, but for the values that name the coupling", "program": "dft", "known_error": ""}, "notes": ["Coordinates of k are in the reciprocal axes of the conventional cell."], "values": {"band_gap_eV": 3.82, "gap_type": "indirect, but nearly direct", "valence_top_at": "zone-boundary point k = (0, 0.5, 0)", "conduction_bottom_at": "zone-boundary point k = (0.5, 0, 0)", "least_direct_gap_eV": 3.85, "least_direct_gap_at": "zone-boundary point k = (0, 0.5, 0)", "band_gap_with_spin_orbit_eV": 3.82}, "structure": {"cell": {"a": 8.479, "b": 8.82, "c": 10.583, "alpha": 107.53, "beta": 107.1, "gamma": 102.75}, "sites": [["Cd", "1a", 0, 0, 0], ["C", "2i", 0.1148, 0.7119, 0.4503], ["C", "2i", 0.1343, 0.2319, 0.4966], ["C", "2i", 0.1812, 0.5003, 0.666], ["C", "2i", 0.2277, 0.6039, 0.1109], ["C", "2i", 0.2928, 0.4942, 0.0347], ["C", "2i", 0.3578, 0.556, 0.6905], ["C", "2i", 0.3786, 0.1643, 0.4498], ["C", "2i", 0.4359, 0.4482, 0.621], ["C", "2i", 0.4431, 0.2725, 0.8754], ["C", "2i", 0.4622, 0.5557, 0.04], ["C", "2i", 0.478, 0.828, 0.193], ["O", "2i", 0.0343, 0.8758, 0.1658], ["O", "2i", 0.0377, 0.0899, 0.4084], ["O", "2i", 0.1055, 0.2583, 0.1863], ["O", "2i", 0.2719, 0.0279, 0.0099], ["O", "2i", 0.4086, 0.5168, 0.3625], ["N", "2i", 0.0697, 0.342, 0.5712], ["N", "2i", 0.1442, 0.6258, 0.7454], ["N", "2i", 0.2973, 0.7569, 0.8173], ["N", "2i", 0.3155, 0.7687, 0.1872], ["N", "2i", 0.3139, 0.2875, 0.5264], ["N", "2i", 0.4262, 0.7187, 0.7865], ["H", "2i", 0.0236, 0.3111, 0.2161], ["H", "2i", 0.0422, 0.9581, 0.256], ["H", "2i", 0.1332, 0.7688, 0.3749], ["H", "2i", 0.0981, 0.5574, 0.1111], ["H", "2i", 0.1484, 0.856, 0.1869], ["H", "2i", 0.157, 0.6022, 0.4315], ["H", "2i", 0.19, 0.8036, 0.5601], ["H", "2i", 0.2231, 0.3432, 0.2385], ["H", "2i", 0.2099, 0.3631, 0.9738], ["H", "2i", 0.2999, 0.9383, 0.9474], ["H", "2i", 0.3111, 0.214, 0.8651], ["H", "2i", 0.3258, 0.0435, 0.4556], ["H", "2i", 0.3792, 0.1181, 0.0864], ["H", "2i", 0.339, 0.1485, 0.3375], ["H", "2i", 0.4527, 0.0372, 0.7465], ["H", "2i", 0.4793, 0.7876, 0.498]], "relaxed_in": "r²SCAN+rVV10", "starting_structure": "a measured one from the Crystallography Open Database"}, "ground_state": {"method": "r²SCAN+rVV10", "program": "dft", "energy_above_hull_meV_per_atom": 178, "band_gap_eV": 3.01, "magnetic_order": "none"}, "notes_on_the_results": {"notes": ["Spin–orbit coupling doesn't change the gap in r²SCAN on this structure, and so is taken not to change HSE06's.", "The remaining notes are on the crystal's structure and ground state.", "Its volume ends 6% smaller than in the measured structure from which it began. The calculation leaves out thermal and zero-point expansion."]}, "run_times": {"this_property": ["HSE06 single point with band energies (77 atoms, 12 k-points, bands at 6 k-points): 42 s on 32 vCPUs (Intel Xeon).", "r²SCAN single point, 2 runs (77 atoms): 8 s (18 k-points) and 18 s (72 k-points) on 16 vCPUs (AMD EPYC).", "r²SCAN single point with band energies, 3 runs (77 atoms, 18 k-points): from 8 s (bands at 15 k-points) to 25 s (bands at 97 k-points) on 16 vCPUs (AMD EPYC), summing to 55 s.", "r²SCAN+SOC single point with band energies (77 atoms, 18 k-points, with a search for the band edges over many further k-points): 29 s on 16 vCPUs (AMD EPYC).", "Together these used 52 vCPU-minutes.", "Of these, the runs added for a study of the band edges with spin–orbit coupling (methods run: r²SCAN, r²SCAN+SOC) used 29 vCPU-minutes.", "A calculation may also rest on runs that weren't added for it."]}}